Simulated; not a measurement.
{"formula": "Zr3RhAl3Ge2", "space_group": "P-62m", "property": "orbital make-up of the electronic states", "method": {"name": "r²SCAN, with Löwdin's projections of the states", "program": "our DFT code", "known_error": "In our tests on 61 crystals, our DFT code and VASP agreed within 0.05 eV on a centre and 1 point on a share nine times in ten, but another choice of orbitals often changes a share by 10 to 60% of itself, and typically moves a centre by 0.1 eV, or by 0.3 for an early metal's d and 0.7 for a metal's p."}, "notes": ["Our DFT code projects the states on free atoms' orbitals, made orthogonal by Löwdin's method, and our own script averages over energy, so counts and shares are approximate.", "A shell's centre is the mean energy of the middle 80% of its filled states, over all its element's atoms, and its marks are the means around their 10% and 90% points. Its count includes its share of the bonds, so a formally empty shell has one too.", "Energies are from the Fermi level, and states are counted down to −12 eV, or −17 for Zr 4d, Al 3p, Ge 4s and Ge 4p. A shell may have gaps between its marks, so its centre is a mean and needn't be a level. Weight in a distant band can pull a mark far out, and the centre too.", "Densities of states are of both spins, and are converged to about 5%, except beside narrow peaks and in dips. Those at the Fermi level are averaged over about 0.1 eV, so beside a steep edge they take in its tail.", "The rest of the states lies in shells that aren't named, such as most elements' outer s, or in no orbital, as between the atoms. Most metals' empty p shells aren't projected on, so their neighbours' counts and shares take in part of that weight."], "values": {"filled_shells": {"Zr 4d": {"electrons_per_atom": 3.1, "centre_eV": -2.53, "lower_mark_eV": -6.4, "upper_mark_eV": -0.3}, "Rh 4d": {"electrons_per_atom": 8.4, "centre_eV": -3.47, "lower_mark_eV": -5.1, "upper_mark_eV": -1.8}, "Al 3p": {"electrons_per_atom": 2.2, "centre_eV": -4.05, "lower_mark_eV": -8.9, "upper_mark_eV": -1.1}, "Ge 4s": {"electrons_per_atom": 1.2, "centre_eV": -9.88, "lower_mark_eV": -11.1, "upper_mark_eV": -5.7}, "Ge 4p": {"electrons_per_atom": 3.0, "centre_eV": -3.87, "lower_mark_eV": -6.7, "upper_mark_eV": -2.0}}, "states_at_the_fermi_level_per_eV_per_atom": 0.58, "mean_states_per_eV_per_atom_in_ranges_from_the_fermi_level": {"−1.5 to 0 eV": 0.38, "−0.3 to 0 eV": 0.58, "0 to 0.3 eV": 0.6, "0 to 1.5 eV": 0.54}, "shares_at_the_fermi_level_percent": {"Zr 4d": 70, "Al 3p": 11, "Rh 4d": 8, "Ge 4p": 5, "the rest": 7}, "states_at_the_fermi_level_per_eV_per_atom_of_its_element": {"Zr 4d": 1.22, "Rh 4d": 0.43, "Al 3p": 0.19, "Ge 4s": 0.008, "Ge 4p": 0.12}}, "structure": {"cell": {"a": 6.685, "c": 4.014}, "sites": [["Zr", "3f", 0.4217, 0, 0], ["Rh", "1a", 0, 0, 0], ["Al", "3g", 0.7638, 0, 0.5], ["Ge", "2d", "1/3", "2/3", 0.5]], "relaxed_in": "r²SCAN", "starting_structure": "a calculated one from the Alexandria database"}, "ground_state": {"method": "r²SCAN", "program": "our DFT code", "energy_above_hull_meV_per_atom": 82, "magnetic_order": "none"}, "notes_on_the_results": {"notes": ["Within 1.5 eV of the Fermi level the density of states, per eV and atom and averaged over about 0.1 eV, is highest (0.69) at +0.40 eV. It stays above half of that from −0.53 to +1.28 eV. Within 1.5 eV of the Fermi level it is lowest (0.23) at −1.00 eV."]}, "run_times": {"this_property": ["Our DFT code, r²SCAN single point with density of states (9 atoms, 324 k-points, 2,304-point k-mesh for the density of states): 19 s on 16 vCPUs (AMD EPYC)."]}}